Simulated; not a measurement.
{"formula": "MgIn4Sn3", "space_group": "Immm", "property": "plasma frequency and Fermi velocity", "method": {"name": "r²SCAN", "program": "The DFT code and BoltzTraP2 26.3.1", "known_error": "In our tests on 28 metals, its plasma frequencies missed the measured ones by 13% in the median and were mostly too high, most of all in the magnets Fe and FeSn, at 1.7 and 2.6 times the measured."}, "notes": ["BoltzTraP2 interpolated the bands from 3453 irreducible k-points. The sums over the Fermi surface are at 300 K, without spin–orbit coupling. The plasma frequency is Drude's, unscreened. All electrons are taken to have one mean free path λ, which isn't calculated. Correlations that make electrons heavier are left out.", "The remaining notes are on the crystal's structure and ground state.", "r²SCAN puts grey tin, the reference for Sn, about 0.1 eV per atom too far below white tin, the metal (against the real difference in Mehl et al., arXiv:2010.07168). So a metal's formation energy can be about 0.1 eV too high for each Sn atom, as our fit to measured intermetallics also finds, with a wide scatter. That changes its energy above the hull only where elemental Sn is a competing phase."], "structure": {"cell": {"a": 3.234, "b": 5.075, "c": 25.752}, "sites": [["Mg", "2a", 0, 0, 0], ["In", "4j", 0.5, 0, 0.1013], ["In", "4j", 0.5, 0, 0.2233], ["Sn", "2c", 0.5, 0.5, 0], ["Sn", "4j", 0.5, 0, 0.3465]], "relaxed_in": "r²SCAN", "starting_structure": "a calculated one from the Alexandria database"}, "values": {"plasma_frequency_eV": 7.43, "rms_fermi_velocity_1e5_m_per_s": 11.4, "resistivity_times_mean_free_path_1e-16_ohm_m2": 10.9, "lowest_plasma_frequency_eV": 6.11, "highest_plasma_frequency_eV": 8.25, "resistivity_times_mean_free_path_along_best_axis_1e-16_ohm_m2": 8.76, "resistivity_times_mean_free_path_along_worst_axis_1e-16_ohm_m2": 16.0}, "ground_state": {"method": "r²SCAN", "program": "dft", "energy_above_hull_meV_per_atom": 122, "magnetic_order": "none"}, "notes_on_the_results": {"notes": ["The plasma frequency is 8.25 eV along b, 7.76 along a and 6.11 along c, with a root mean square of 7.43. On their own k-mesh, these sums have 0.43 states per eV and atom at the Fermi level.", "The resistivity times λ is 8.76 × 10⁻¹⁶ Ω m² along b, 10.0 along a and 16.0 along c, with a harmonic mean of 10.9."]}, "run_times": {"this_property": ["r²SCAN single point with band energies (8 atoms, 192 k-points, bands at 80 k-points): 18 s on 4 vCPUs (AMD EPYC).", "r²SCAN single point with band energies, 9 runs (8 atoms, 192 k-points): from 11 s (bands at 229 k-points) to 43 s (bands at 1,727 k-points) on 16 vCPUs (AMD EPYC), summing to 3.4 min.", "BoltzTraP2, band interpolation and Boltzmann transport, 4 runs (8 atoms, 8 bands): from 16 s (80 irreducible k-points) to 26 s (1,449 irreducible k-points) on 4 vCPUs (AMD EPYC), summing to 77 s.", "BoltzTraP2, band interpolation and Boltzmann transport (8 atoms, 8 bands, 3,453 irreducible k-points): 46 s on 32 vCPUs (Intel Xeon).", "Together these used 84 vCPU-minutes."]}}